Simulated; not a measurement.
{"property": "migration barrier, by several methods", "host": "SiO2", "host_structure": "α-quartz", "defect": "interstitial Br", "charge": 1, "unpaired_electrons": 0, "definition": "The highest point of the lowest path that was found on which the guest can travel without end in at least one direction, counted from the defect's lowest form (a form is a relaxed local minimum), at a fixed charge and spin. As for diffusion in equilibrium, the path needn't pass through that form, though a guest that starts there has to get out of it first. The guest may take a host atom's site while that atom stays beside it (within 3.3 Å for the lowest form, unless the path has a lower one, and about 4.7 Å on the way, or 0.3 Å more in the larger cell). It leaves out the energy to form the defect, and any trapping at others. That path is r²SCAN's, for travel along [0 0 1]. A rough first look in r²SCAN tried the charges +1 and −1. This one was taken as the lowest of those over part of the gap. It needn't be the stable one at a given Fermi level.", "in_every_method": "The structures are r²SCAN's, in fixed supercells on the host's r²SCAN lattice, and the other methods' values are at those. A method shares the doubts of those that it builds on. There is no zero-point, thermal or spin–orbit term, and the two functionals have no added dispersion term. The values are for supercells with no spin polarisation, and a state with opposite moments on two parts of the defect can be lower. A charged cell has a uniform background, and no correction, which would nearly cancel in a barrier.", "check_against_measurements": "The only measured barriers of interstitials in oxides were of H, Li and He in TiO₂, SnO₂ and In₂O₃. The methods agreed far better with each other than with those. The search can miss a lower form or path, which no later method would mend, and a measured barrier can include trapping or be along a harder direction.", "methods": [{"method": "r²SCAN", "program": "dft", "how": "Plane-wave PAW DFT, on the host's r²SCAN lattice, with the supercell fixed and all atoms free. Forms were relaxed from many starts and joined by climbing-image elastic bands, in r²SCAN at 420 eV, in 72 sites with one mean-value k-point. The search then went on from its low forms and hops in 243 sites with the Γ point. In all it took 194 relaxations and 150 bands in r²SCAN. r²SCAN's barrier is from single points on the deciding structures, at 520 eV with one mean-value k-point. Those runs were made earlier, and aren't among the times below.", "known_error": "It missed 5 measured barriers in oxides by 0.42 eV on average (at worst 1.16 too low).", "barrier_eV": 0.47}, {"method": "HSE06", "program": "dft", "how": "r²SCAN's value, plus the change from r²SCAN to HSE06 in self-consistent single points, in 72 sites at 520 eV with one mean-value k-point.", "known_error": "It missed 5 measured barriers in oxides by 0.44 eV on average (at worst 1.17 too low).", "barrier_eV": 0.47}, {"method": "RPA+ on r²SCAN's orbitals", "program": "dft", "how": "r²SCAN's value, plus the change from r²SCAN to exact exchange with random-phase correlation and a local short-range correction, evaluated once on r²SCAN's orbitals. That is for the whole cell of 72 sites at 500 eV, without the cores' correlation, at the one k-point (½, ½, 0).", "known_error": "It missed 5 measured barriers in oxides by 0.47 eV on average (at worst 1.16 too low). Another k-point moved its change by up to 0.24 eV in a test with a small gap, and by 0.03 or less in four others.", "barrier_eV": 0.46, "each_run_with_its_scf": ["6.8 minutes on 32 vCPUs, with 14 GiB", "6.3 minutes on 32 vCPUs, with 14 GiB"]}, {"method": "RPA+ on HSE06's orbitals", "program": "dft", "how": "HSE06's value, plus the change from HSE06 to exact exchange with random-phase correlation and a local short-range correction, evaluated once on HSE06's orbitals. That is for the whole cell of 72 sites at 500 eV, without the cores' correlation, at the one k-point (½, ½, 0).", "known_error": "It missed 5 measured barriers in oxides by 0.47 eV on average (at worst 1.16 too low). Other k-points moved its change by up to 0.05 eV in five hops in Si and Ge.", "barrier_eV": 0.45, "each_run_with_its_scf": ["8.3 minutes on 32 vCPUs, with 17 GiB", "8.2 minutes on 32 vCPUs, with 18 GiB"]}, {"method": "CCSD(T) embedded in RPA+", "program": "dft", "how": "The value in RPA+ on HSE06's orbitals, plus the change when coupled cluster with singles, doubles and perturbative triples replaces it for 62 electrons on and around 1 Br, 7 O and 4 Si, in the same cell and at the same k-point. It keeps about 8 to 11 virtual natural orbitals for each occupied one, with an MP2 correction for more. The rest of the crystal stays in RPA+.", "known_error": "It missed 5 measured barriers in oxides by 0.46 eV on average (at worst 1.13 too low). A larger region or more virtual orbitals moved it by up to 0.03 eV in five simple closed-shell hops.", "barrier_eV": 0.44, "each_run_with_its_scf_and_rpa": ["27.4 minutes on 32 vCPUs, with 38 GiB", "25.0 minutes on 32 vCPUs, with 37 GiB"]}], "warnings_in_those_runs": {"correlation_precision": "With these settings, the correlated method runs partly below double precision."}, "structures": {"about": "r²SCAN's places in the smaller cell, in Å, of the atoms near the change, at the minimum and then at the saddle, where like atoms are paired by nearness. The saddle needn't lie beside the minimum, so the arrows needn't show a single hop, and an atom's periodic image may be nearer to the guest than the place that is shown. A star marks CCSD(T)'s region.", "unit_cell_ang": [[4.921, 0.0, 0.0], [-2.46, 4.262, 0.0], [0.0, 0.0, 5.416]], "supercell_ang": [[9.842, 0.0, 0.0], [-4.921, 8.523, 0.0], [0.0, 0.0, 10.833]], "atoms": ["Br* 0.00 0.00 0.00 → 0.26 0.12 -0.40", "O* -0.60 2.11 -2.07 → -0.20 2.16 -1.75", "O* 1.92 2.34 -1.42 → 2.40 2.47 -1.73", "O* 4.37 2.08 -2.25 → 4.95 1.86 -1.77", "O* 6.75 2.63 -1.44 → 7.25 3.08 -1.93", "Si* 8.22 2.39 -0.88 → 8.33 2.56 -0.89", "Si* 0.91 2.20 -2.67 → 1.12 2.34 -2.68", "Si* 3.45 2.16 -0.94 → 3.66 2.04 -0.83", "Si* 5.85 2.43 -2.77 → 6.02 2.50 -2.78", "O* 1.74 -1.02 -0.05 → 1.52 -1.23 0.08", "O* -1.76 0.99 0.05 → -1.99 1.19 -0.16", "O* 5.85 3.84 -3.55 → 5.46 3.81 -3.50", "O 3.61 0.76 -0.14 → 3.42 0.58 -0.16", "O 0.96 3.54 -3.56 → 0.93 3.72 -3.48", "O 3.84 3.35 0.07 → 3.86 3.14 0.33", "O 6.41 1.25 -3.70 → 6.49 1.37 -3.82", "O -1.15 3.50 0.15 → -1.20 3.65 0.23", "O 1.24 0.91 -3.56 → 1.28 1.09 -3.69", "O 0.48 -1.94 -2.16 → 0.41 -2.05 -2.22", "Si 2.88 -0.21 0.89 → 2.73 -0.34 0.92", "O 5.82 5.04 -0.02 → 5.78 4.81 -0.17", "O 7.84 5.75 -1.59 → 7.81 5.88 -1.60", "O -1.91 -0.55 2.17 → -1.67 -0.44 1.93", "Si 1.49 -2.39 -1.01 → 1.40 -2.53 -1.07", "Si -2.81 0.09 1.02 → -2.75 0.23 0.93", "O -1.55 -0.51 -3.20 → -1.54 -0.43 -3.19", "O 2.11 0.53 2.08 → 1.96 0.45 2.07", "O 1.07 2.84 1.43 → 1.03 2.82 1.37", "O 0.98 4.99 -0.06 → 0.97 5.05 -0.04", "O 3.83 3.27 -5.10 → 3.58 3.34 -5.21", "O 3.22 -0.79 -3.30 → 3.22 -0.64 -3.30"]}, "run_times": ["r²SCAN single point, in the DFT code, 2 runs (73 atoms): 7 to 9 s each on 16 vCPUs (AMD EPYC).", "HSE06 single point, in the DFT code, 2 runs (73 atoms): 26 to 27 s each on 16 vCPUs (AMD EPYC).", "RPA+ single point on r²SCAN's orbitals, in the DFT code, 2 runs (73 atoms): 377 to 412 s each on 32 vCPUs (AMD EPYC).", "RPA+ single point on HSE06's orbitals, in the DFT code, 2 runs (73 atoms): 492 to 499 s each on 32 vCPUs (AMD EPYC).", "CCSD(T) within RPA+ single point on HSE06's orbitals, in the DFT code, 2 runs (73 atoms): 1,499 to 1,644 s each on 32 vCPUs (AMD EPYC)."]}